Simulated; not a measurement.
{"step": "(Cp)* → CHCHCHCHCH*", "abbreviations": {"Cp": "cyclopentadienyl, C5H5"}, "face": "PtSi(011)", "about": "Part of a network of reactions for the thermal atomic layer deposition of PtSi on itself. The slab was cut from the crystal at rev-vdW-DF2's lattice (a = 5.657, b = 3.626, c = 5.967 Å), and is 8.2 Å thick, with its lowest 50% of atoms held and Si outermost. In rev-vdW-DF2 it had the lowest surface energy of 37 endings of 9 low-index faces that aren't polar, each in its smallest cell, at chemical potentials midway between those of the film's equilibria with its two neighbouring solids. In rev-vdW-DF2's tests of this slab with Cl, CO and an adatom, a finer k-mesh than the energies' moved an energy of adsorption by up to 0.02 eV (1.4%), and more held layers by 0.11 eV (9.7%), where the percentages are of those energies' mean size.", "method": "Plane-wave PAW DFT in our DFT code. rev-vdW-DF2 made the structures and vibrations, from starts that learned potentials proposed, and r²SCAN+rVV10, optB88-vdW and RPBE are single points on those structures. optB88-vdW is close kin to rev-vdW-DF2, so their agreement shows little, and RPBE has no dispersion, so it binds large fragments too weakly. A star marks what is adsorbed. Each fragment is alone in its cell on a clean face, where a film that grows is crowded and rough. Energies are electronic, with no zero-point energy unless they say so. The slab is Pt48Si48, with its lowest 48 atoms held, in a cell of 1.58 nm² by 25 Å, with a dipole correction. Its k-mesh is 2×2 shifted for structures and 2×2 shifted for energies, which are extrapolated from a Gaussian smearing of 0.2 eV. Each energy had a search for lower electronic states. rev-vdW-DF2's also tested for a magnet, and the other methods have spin only where it found one. Wavenumbers are with the slab held still, so by the reduced mass the stretch of a bond to one of its atoms is too low, by up to about half where that atom is much the lighter. Reactants and products are each at their lowest found, and apart, from runs that aren't among those timed here. Atoms count as bonded within 1.22 times the sum of their covalent radii plus 0.1 Å, and hollows of different stacking aren't told apart.", "search": "The learned potential PET-MAD began 18 scans and 40 guesses with the bonds half made, and refined the lowest, which it also tried at 24 other places. Another learned potential climbed from 32 copies of the lowest tops. DFT tried 3 of the lowest paths, and a lower one may exist. Moves between sites and conformers are taken to be faster than the step. One calculator jumped between all these structures, which is the likely cause of any warning on its trajectory's energy.", "known_errors": ["Against 15 barriers of small molecules on Ru, Rh, Ir and NiAl, derived from measurements (three are those of functionals that match molecular beams, one of them RPBE), the mean absolute error was 0.41 eV (46% of the mean size) in rev-vdW-DF2, 0.50 (55%) in r²SCAN+rVV10, 0.35 (39%) in optB88-vdW and 0.16 (18%) in RPBE. On average rev-vdW-DF2 put the 7 from the gas 0.56 eV (77%) too low, the 5 splittings on the surface 0.29 eV (31%) too low and the 3 recombinations 0.28 eV (22%) too high. In rev-vdW-DF2, 29 differences between them of over 0.2 eV (0.87 on average) were 58% off, and 86% had the right sign. So rev-vdW-DF2 missed our pass mark (0.2 eV and 25%, with differences under 50% off and 85% right in sign). RPBE met it. Trends between faces are barely tested. No measured case had a halogen, a precursor or a large ligand, or was on Mo or a silicide.", "A random 162 steps were searched again on PET-MAD alone, about three times as hard and from another seed. In rev-vdW-DF2 its top was over 0.1 eV lower (about 14% of a typical barrier) in 24, and that much higher in 11. Only 10 of the lower ones were converged saddles that lead to the products, and those were at most 0.5 eV lower.", "As a test of the program alone, VASP made r²SCAN+rVV10 single points on the same structures for 1099 steps of smaller fragments without spin. Its barriers differed from our DFT code's by a mean 0.004 eV (0.6% of their mean size), and by at most 0.03."], "outcome": "The top is a saddle that was converged on DFT's forces, with a negative curvature along its mode. DFT relaxations from its two sides gave the structures before and after it. Those could stop at 0.05 eV/Å, so either may be a shelf and no true minimum.", "top_above_the_reactants_eV": {"rev-vdW-DF2": 1.79, "r²SCAN+rVV10": 1.89, "optB88-vdW": 1.66, "RPBE": 1.69, "range": "0.23 eV, 13% of their mean size (0.23 eV without RPBE)"}, "reaction_energy_eV": {"rev-vdW-DF2": 0.3, "r²SCAN+rVV10": 0.24, "optB88-vdW": 0.15, "RPBE": 0.26, "range": "0.15 eV, 63% of their mean size (0.15 eV without RPBE)", "signs": "agree"}, "rates": {"about": "By transition-state theory, at kT/h over the highest in free energy of the top and the two sides, with no tunnelling, diffusion or count of equivalent paths. Where two fragments meet, a constant is per site, and is to be multiplied by both coverages. The adsorbate's atoms vibrate harmonically on a rigid slab, with imaginary modes and those under 50 cm⁻¹ raised to that, which understates the entropy of what is loosely bound.", "°C": [200, 300, 400], "forward": {"rev-vdW-DF2_zero_point_change_to_the_top_eV": -0.1, "rev-vdW-DF2_prefactor_over_the_top_at_300_°C_per_s": "4.4e+13", "log10_rate_constant_per_s": {"rev-vdW-DF2": [-4.5, -1.2, 1.1], "r²SCAN+rVV10": [-5.5, -2.1, 0.4], "optB88-vdW": [-3.1, -0.1, 2.0], "RPBE": [-3.4, -0.3, 1.8], "range": [2.4, 2.0, 1.6], "range_without_RPBE": [2.4, 2.0, 1.6]}}, "backward": {"rev-vdW-DF2_zero_point_change_to_the_top_eV": -0.04, "rev-vdW-DF2_prefactor_over_the_top_at_300_°C_per_s": "8.1e+12", "log10_rate_constant_per_s": {"rev-vdW-DF2": [-2.5, 0.2, 2.1], "r²SCAN+rVV10": [-4.2, -1.2, 1.0], "optB88-vdW": [-2.7, 0.0, 2.0], "RPBE": [-2.0, 0.7, 2.5], "range": [2.2, 1.9, 1.5], "range_without_RPBE": [1.7, 1.4, 1.1]}}}, "in_rev-vdW-DF2": {"apart": {"(Cp)*": "C to 1 Si (×2); C to 1 Pt", "CHCHCHCHCH*": "C to 1 Si (×2)"}, "along_the_path": {"before": {"eV_against_the_top_on_the_structures_mesh": -1.67, "parting_C7–C9_Å": 1.48, "bonded": "C to 1 Si"}, "top": {"eV_against_the_top_on_the_structures_mesh": 0.0, "parting_C7–C9_Å": 2.33, "bonded": "C to 1 Si (×2)"}, "after": {"eV_against_the_top_on_the_structures_mesh": -0.96, "parting_C7–C9_Å": 3.06, "bonded": "C to 1 Pt and 1 Si; C to 1 Si"}}, "at_the_top": {"bonds_to_the_slab_Å": {"C7–Si(s)": [1.91], "C9–Si(s)": [1.9]}, "own_bonds_Å": {"C1–C3": 1.38, "C3–C5": 1.42, "C5–C7": 1.4, "C1–C9": 1.43}, "bader_charge_e": -0.98, "bader_charges_e": {"C1": -0.0, "C3": 0.01, "C5": -0.02, "C7": -0.65, "C9": -0.67}, "work_function_eV": {"clean": 5.07, "with_it": 4.32}, "largest_move_of_a_slab_atom_Å": 0.16, "wavenumbers_cm-1": "481i 63 100 159 202 252 372 422 541 599 687 707 752 802 844 920 1015 1037 1086 1118 1173 1183 1350 1408 1473 2983 3002 3024 3034 3097", "structure_Å": "C1 0.00 0.00 2.78; H2 -0.62 -0.58 3.48; C3 1.37 -0.07 2.83; H4 1.91 -0.83 3.40; C5 2.04 0.89 2.02; H6 3.04 0.68 1.62; C7 1.35 2.05 1.64; H8 0.77 2.59 2.40; C9 -0.63 0.82 1.78; H10 -1.55 1.35 2.09; Si(s) 1.63 2.81 -0.08; Si(s) -0.68 0.37 -0.06"}}, "run_times": ["a search for a fragment's poses with the learned potential PET-MAD (106 atoms): 283 s on 16 vCPUs (AMD EPYC).", "a search for a step's saddles with the learned potential PET-MAD (106 atoms): 1,104 s on 16 vCPUs (Intel Xeon).", "rev-vdW-DF2 search for a saddle and its ends in our DFT code, with the learned potential PET-MAD choosing the steps (106 atoms): 2,347 s on 16 vCPUs (Intel Xeon).", "rev-vdW-DF2 relaxation of a slab in our DFT code (96 atoms): 43 s on 16 vCPUs (AMD EPYC).", "rev-vdW-DF2 single point on a slab in our DFT code, with a search for lower electronic states, 3 runs (96 to 106 atoms): 25 to 409 s each on 16 vCPUs (AMD EPYC).", "r²SCAN+rVV10 single point on a slab in our DFT code, with a search for lower electronic states, 2 runs (96 to 106 atoms): 137 to 180 s each on 16 vCPUs (AMD EPYC).", "optB88-vdW single point on a slab in our DFT code, with a search for lower electronic states, 2 runs (96 to 106 atoms): 42 to 44 s each on 16 vCPUs (AMD EPYC).", "RPBE single point on a slab in our DFT code, with a search for lower electronic states, 2 runs (96 to 106 atoms): 25 to 61 s each on 16 vCPUs (AMD EPYC, Intel Xeon).", "searches for saddles and their ends with a learned potential, and not DFT (106 atoms): 9 s on one shared H100.", "rev-vdW-DF2 force constants of an adsorbate by finite differences in our DFT code, 2 runs (106 atoms): 644 to 2,690 s each on 16 vCPUs (AMD EPYC, Intel Xeon)."]}